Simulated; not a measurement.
{"material": "amorphous Sn₂₉In₂₈Ga₂₆Si₁₇ oxide", "nominal_atomic_percent": {"Ga": 9.52, "In": 10.26, "O": 63.37, "Si": 6.23, "Sn": 10.62}, "how_its_cells_were_made": "The learned potential PET-MAD-S 1.6 cooled 6 melts of about 101 atoms (starting temperature 3600 to 3900 K) at 79 to 87 K/ps, with its pressure corrected to DFT's, to 45% of their starting temperature, and then to 300 K in a few ps. VASP, in r²SCAN+rVV10 without spin, then relaxed each glass's atoms and volume at 0 K. Springs kept the hot anions from pairing. So fast a quench leaves more disorder than a real glass has, and the composition may really crystallise or unmix.", "cell": "Number 2 of 6. One cell's values scatter about the glass's.", "atoms_in_the_cell": {"Ga": 9, "In": 11, "O": 64, "Si": 6, "Sn": 11}, "structure": {"method": "A learned potential's quench, last relaxed in r²SCAN+rVV10 by our DFT code.", "cubic_cell_side_angstrom": 10.977, "positions_angstrom": {"Ga": [[4.83, 0.78, 1.78], [2.32, 9.71, 2.13], [10.45, 3.15, 0.25], [6.62, 8.25, 6.44], [9.77, 8.63, 5.64], [6.3, 3.78, 0.07], [4.98, 3.95, 2.99], [2.13, 2.11, 2.07], [4.48, 3.09, 6.02]], "In": [[1.14, 9.06, 8.67], [5.54, 6.41, 1.31], [4.25, 6.66, 5.15], [8.86, 5.71, 5.95], [2.36, 6.04, 2.56], [8.44, 1.42, 2.22], [1.62, 1.8, 8.45], [7.2, 10.51, 4.41], [7.23, 0.58, 10.45], [5.88, 6.72, 8.87], [0.27, 5.03, 8.94]], "O": [[5.08, 9.6, 8.55], [3.75, 4.81, 6.02], [5.56, 6.8, 6.78], [5.17, 10.66, 0.06], [9.15, 6.94, 9.8], [5.03, 7.99, 10.56], [3.02, 0.39, 1.56], [4.69, 3.48, 8.05], [2.79, 9.54, 3.86], [7.33, 8.05, 8.2], [0.8, 0.12, 9.29], [2.76, 2.37, 6.39], [10.14, 9.24, 7.58], [0.41, 1.03, 6.81], [9.59, 3.18, 1.95], [4.78, 2.81, 10.62], [5.67, 3.65, 4.64], [5.12, 8.56, 4.84], [6.34, 5.54, 10.44], [6.28, 4.41, 1.8], [8.13, 7.65, 5.51], [3.62, 1.14, 8.68], [8.04, 10.14, 2.55], [3.85, 10.67, 5.9], [7.78, 9.38, 0.04], [3.54, 5.63, 0.76], [8.51, 10.82, 8.87], [2.92, 8.03, 1.56], [1.87, 8.29, 6.93], [10.74, 5.0, 0.02], [8.62, 4.14, 4.58], [1.45, 5.69, 7.26], [10.64, 7.01, 6.1], [6.09, 1.32, 8.79], [5.2, 10.8, 3.5], [3.94, 2.53, 2.49], [10.53, 8.64, 3.96], [4.38, 5.75, 3.25], [6.55, 1.47, 1.31], [9.2, 7.86, 1.72], [1.17, 7.01, 9.83], [0.94, 1.99, 0.57], [9.17, 10.41, 5.43], [10.33, 2.89, 9.34], [3.78, 6.37, 8.93], [7.82, 1.48, 4.14], [5.74, 1.72, 6.17], [2.9, 9.22, 10.0], [1.08, 1.42, 3.44], [1.35, 4.16, 2.63], [0.58, 9.98, 1.72], [7.27, 4.25, 7.01], [0.17, 3.65, 5.26], [9.58, 5.01, 7.79], [1.96, 3.75, 9.01], [6.7, 10.11, 6.38], [9.89, 6.06, 3.63], [6.61, 7.93, 2.08], [2.11, 6.71, 4.8], [8.63, 2.0, 6.98], [7.72, 2.96, 10.18], [0.52, 7.04, 1.92], [10.58, 9.1, 10.35], [9.31, 0.92, 0.4]], "Si": [[4.76, 2.23, 9.14], [7.82, 8.84, 1.58], [4.19, 9.9, 4.51], [10.29, 7.47, 2.96], [4.55, 9.52, 10.07], [1.28, 6.96, 6.2]], "Sn": [[1.22, 2.01, 5.25], [10.55, 7.07, 0.15], [5.18, 0.13, 7.29], [3.03, 7.22, 10.66], [0.12, 0.06, 0.19], [8.79, 8.83, 9.25], [9.54, 0.24, 7.19], [3.17, 4.84, 7.89], [7.36, 2.87, 5.49], [10.45, 4.15, 3.48], [8.52, 3.44, 8.43]]}}, "density": {"method": "The volume that VASP's r²SCAN+rVV10 gave after the learned potential's quench.", "known_error": "It was 4% from the measured density (root mean square) in 45 oxide glasses and dense films.", "g_per_cm3": 5.51}, "thermal_conductivity": {"method": "Calculated by the harmonic theory of Allen and Feldman, in r²SCAN+rVV10 without spin, by our plane-wave PAW DFT code. That relaxed the cell's atoms again at its volume, to 0.003 eV/Å, and found its force constants by perturbation theory, at 500 eV and Γ. They were interpolated to 4×4×4 wavevectors, with the long-ranged forces of the Born charges. A mode's diffusivity sums its couplings to the others by the heat flux, and we gave that sum's delta function a Gaussian's standard deviation of 1.1 meV, which is four spacings of the lower half of the modes. The modes have Bose–Einstein statistics, and the structure is frozen at every temperature. Anharmonicity, the long free paths of sound waves, any electrons' heat and a film's interfaces are left out.", "known_error": "It usually reads low, and it failed its check on films. For about 55 bulk oxide glasses at room temperature, it gave a median 0.8 of the measured value, and 0.65 to 1.1 for eight in ten. About a quarter of those were measured as diffusivities, which we multiplied by our own heat capacities. For 19 oxide and nitride films the median was 0.8 too, but that range was 0.5 to 1.6, and it predicted the changes between one laboratory's films no better than assuming none. In–Zn and In–Ga–Zn oxides read 0.45 to 0.75, and no oxide of Hf or Zr could be checked. Other temperatures are nearly unchecked, and the cold values can be much lower still, as Si₃N₄'s was at 100 K.", "at_300_k_w_per_m_k": 0.651, "along_x_y_and_z_at_300_k_w_per_m_k": [0.612, 0.662, 0.679], "by_temperature_w_per_m_k": {"100 K": 0.379, "150 K": 0.49, "200 K": 0.564, "250 K": 0.615, "300 K": 0.651, "400 K": 0.696, "500 K": 0.721, "600 K": 0.736}}, "dielectric_response": {"method": "Perturbation theory in r²SCAN+rVV10 by our DFT code, on a shifted 2×2×2 mesh, with the ions' part from the harmonic modes at Γ. One soft mode can dominate that part in a cell.", "known_error": "These weren't themselves checked against measurements. In 356 oxide cells both constants were a median 2% above those of a method in VASP, whose static constant erred by about 25% against measured oxides. That one was 1.6 to 1.8 times too high for five of nine films with much La or Zr, and only 0.4 to 0.6 of the four highest measured constants, those of Nb₂O₅, SrTa₂O₆, LaLuO₃ and a bismuth borate.", "electronic_dielectric_constant": 3.65, "static_dielectric_constant": 11.4, "mean_born_charges_e": {"Ga": 3.02, "In": 3.3, "O": -1.95, "Si": 3.26, "Sn": 3.78}}, "run_times": ["r²SCAN+rVV10 relaxation, perturbation theory with a field and Allen–Feldman sums in our DFT code (101 atoms): 547 s on 16 vCPUs (AMD EPYC)."]}